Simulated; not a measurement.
{"formula": "Zn2FeAl3O8", "space_group": "R-3m", "property": "surface energy and band edges", "of": {"face": "(0 1 -1 2)", "termination": "half a plane of Al2O4, with Zn at 1.02 Å beneath it as cut"}, "method": {"name": "r²SCAN+U (U = 2.5 eV on Fe) on a slab, with HSE06 for the band edges that are marked so", "program": "dft", "known_error": "Magnets with a gap are untested, and on ten faces of other crystals ionisation energies were on average 0.8 eV too low in r²SCAN and 0.4 eV off in HSE06, and up to 1.7 and 1.1 too low. No slab in those tests had a U."}, "notes": ["The slab was started in the crystal's magnetic order, and no other was tried at the face.", "The band edges are the crystal's own, and leave out the face's states in the gap.", "The moments are sizes, for each element's outermost atoms, however deep those lie. Each is within a sphere whose radius is about 0.4 of its atom's shortest bond, so a change in that bond at the face changes the value by that alone.", "The cut leaves half of one plane on each side, and a face that ends in a whole plane can have very different values.", "The cut breaks 9.0 Al–O (1.91 to 1.94 Å), 6.0 Zn–O (1.95 to 1.98 Å) and 3.0 Fe–O (2.01 Å) bonds per nm², for the two new faces together.", "With a U, the d or f electrons at a face may have several states, and no other was sought.", "The slab is bare and stoichiometric. A learned potential (PET-OMat) chose its cut and starting positions, from which r²SCAN+U relaxed it, with its middle held. A reconstruction may have been missed.", "The remaining notes are on the crystal's structure and ground state.", "In our tests on oxides, the gap in r²SCAN with a U missed measured ones by 0.5 eV on average, and was about as often too wide as too narrow.", "r²SCAN+U can choose the wrong magnetic order, or give one to a crystal that really has none."], "structure": {"cell": {"a": 5.745, "c": 14.334}, "sites": [["Zn", "6c", 0, 0, 0.3743], ["Fe", "3a", 0, 0, 0], ["Al", "9d", 0.5, 0, 0.5], ["O", "6c", 0, 0, 0.2364], ["O", "18h", 0.1516, 0.8484, 0.0927]], "relaxed_in": "r²SCAN+U (U = 2.5 eV on Fe)", "starting_structure": "a calculated one, made by putting other elements into a structure from the Materials Project or the Crystallography Open Database and relaxing it with the learned potential PET-OMat", "slab": {"atoms": 140, "thickness_A": 20.4, "surface_cell": {"a": 5.74, "b": 11.63, "gamma": 90.0}}}, "values": {"surface_energy_J_per_m2": 1.45, "ionisation_energy_eV": 6.66, "electron_affinity_eV": 3.99, "ionisation_energy_hse06_eV": 7.42, "electron_affinity_hse06_eV": 3.69, "gap_at_face_eV": 2.14, "filled_surface_states_above_valence_top_eV": 0.53, "tensile_surface_stress_averaged_over_directions_N_per_m": 0.9, "outer_atoms_move_out_from_slab_middle_A": {"O": {"least": -0.08, "greatest": 0.13}, "Al": -0.13}, "moment_within_spheres_of_topmost_atoms_μB": {"Fe": 3.88}, "their_moment_within_spheres_in_the_crystal_μB": {"Fe": 4.0}}, "ground_state": {"method": "r²SCAN+U", "program": "dft", "energy_above_hull_meV_per_atom": 10, "magnetic_order": "antiferromagnetic"}, "run_times": {"this_property": ["The learned potential PET-OMat, first guess at the structure, which DFT may not use (28 atoms): 9 s on 4 vCPUs (Intel Xeon).", "The learned potential PET-OMat, screening and relaxations of candidate slabs, 8 runs: from 9 s (at most 96 atoms) to 9.1 min (at most 200 atoms, 8 faces) on 16 vCPUs, summing to 22 min.", "r²SCAN+U relaxation in a fixed cell, 5 runs (spin-polarised, cell with vacuum): from 53 s (84 atoms, 6 k-points, 5 steps) to 11 min (168 atoms, 9 k-points, 7 steps) on 16 vCPUs (AMD EPYC), summing to 29 min.", "r²SCAN+U relaxation in a fixed cell (224 atoms, 14 k-points, spin-polarised, cell with vacuum, 6 steps): 22 min on 32 vCPUs (AMD EPYC).", "r²SCAN+U single point, 21 runs (spin-polarised): from 9 s (28 atoms, 80 k-points) to 26 min (168 atoms, 40 k-points, cell with vacuum) on 16 vCPUs (AMD EPYC), summing to 1.9 h.", "r²SCAN+U single point (28 atoms, 54 k-points, spin-polarised): 29 s on 4 vCPUs (AMD EPYC).", "r²SCAN+U single point, 3 runs (224 atoms, 30 k-points, spin-polarised, cell with vacuum): 13 to 77 min each on 32 vCPUs, summing to 2.0 h.", "r²SCAN+U single point, 2 runs (28 atoms, spin-polarised): 30 s (48 k-points) and 5.2 min (140 k-points) on 4 vCPUs (AMD EPYC).", "r²SCAN+U single point (28 atoms, 810 k-points, spin-polarised): 12 s on one H100 GPU.", "r²SCAN+U single point (140 atoms, 30 k-points, spin-polarised, cell with vacuum): 19 min on 32 vCPUs (AMD EPYC).", "r²SCAN+U single point (140 atoms, 10 k-points, spin-polarised, cell with vacuum): 3.6 min on 16 vCPUs (AMD EPYC).", "r²SCAN+U single point with band energies, 3 runs (spin-polarised, cell with vacuum): from 3.5 min (140 atoms, 8 k-points, bands at 18 k-points) to 12 min (168 atoms, 9 k-points, bands at 14 k-points) on 16 vCPUs (AMD EPYC), summing to 25 min.", "r²SCAN+U single point with band energies (28 atoms, 32 k-points, bands at 1 k-point, spin-polarised): 18 s on 4 vCPUs (AMD EPYC).", "r²SCAN+U single point with band energies (224 atoms, 30 k-points, bands at 14 k-points, spin-polarised, cell with vacuum): 53 min on 32 vCPUs (Intel Xeon).", "HSE06 single point with band energies (28 atoms, 32 k-points, bands at 2 k-points, spin-polarised): 47 s on 16 vCPUs (AMD EPYC).", "HSE06 single point, 3 runs (spin-polarised, cell with vacuum): from 6.1 min (84 atoms, 6 k-points) to 13 min (112 atoms, 4 k-points) on 16 vCPUs (AMD EPYC), summing to 29 min.", "HSE06 single point (140 atoms, 8 k-points, spin-polarised, cell with vacuum): 35 min on 32 vCPUs (Intel Xeon).", "r²SCAN+U relaxation in a fixed cell, 2 runs (140 atoms, spin-polarised, cell with vacuum): 7.7 min (3 k-points, 7 steps) and 25 min (14 k-points, 6 steps) on 16 vCPUs (AMD EPYC).", "r²SCAN+U relaxation in a fixed cell (140 atoms, 3 k-points, spin-polarised, cell with vacuum, 8 steps): 8 s on one H100 GPU.", "Together these used 201 vCPU-hours and 20 s of an H100.", "These runs were for 8 cuts of its faces together."]}}